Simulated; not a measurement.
{"material": "amorphous SiO₂/largely crystalline HfO₂ with an oxide layer of 75% Ca and 25% Na", "family": "dipole layers between amorphous silica and largely crystalline hafnia", "design": {"dopant": "Ca", "codopant": "Na", "share": 25}, "added_cations_1e14_per_cm2": {"Ca": 5.44, "Na": 1.81}, "method": "Learned potentials made this structure. NEP89 quenched the two films, and PET-MAD relaxed them, and then, with every mass set to 25 u, melted the middle of the stack at 5000 K, held it at 3200 K for 4.5 ps, cooled it to 1400 K in 9 ps and then to 100 K, and relaxed it. r²SCAN at 500 eV (PAW, Γ point, dipole correction) then relaxed it for up to 12 steps, towards 0.12 eV/Å. Atoms tagged 0 stayed where the potentials put them, and those tagged 2 moved as one body. The undoped stacks' and crystalline oxides' values were calculated beforehand in the DFT code, with the same PAW files. A threshold shift is the vacuum step of a blank, which is the same stack with a layer of HfO₂, less this stack's.", "check_against_measurements": "This method missed its check: for six elements, differences between mean shifts were 0.32 V off, where 0.25 was allowed and predicting no change gives 0.44. That supports a large change's direction, and not its size. The other quantities are unchecked. No measured shift was compared for Ca. No measured shift was compared for Na.", "limits": "There is no silicon channel, gate metal or fixed charge, and the layer was put at the interface by hand. The potentials have no explicit long-range electrostatics. PET-MAD's energies favour large dipoles more than r²SCAN's do, so it probably exaggerates differences between layers. The slab's free faces can set its gap. The melt's height is fixed by an assumed volume for each oxide, which the added thickness mostly repeats.", "note": "This is one small glass. Its step scatters from glass to glass by 0.6 to 1.2 V, depending on the layer, so only the mean of many is a prediction. A state's shares are as the DFT code divides it among the atoms, and another division would give other shares.", "zero_of_the_shifts": "The blank only adds HfO₂ to HfO₂, which should shift nothing, yet its vacuum step lies 0.26 ± 0.05 V from that of the stack with no layer, for an unknown cause. So the zero of these shifts is unsure by about that much, and those from the blank were mostly more negative than the measured ones.", "threshold_shift_of_all_cells_V": {"mean": -1.138, "standard_error": 0.086, "cells": 128, "mean_from_the_stack_with_no_layer": -0.874}, "r2SCAN": {"vacuum_step_hafnia_less_silica_eV": -1.203, "slab_gap_eV": 3.523, "highest_filled_state_shares": {"Si": 0.0, "O": 0.93, "Hf": 0.02, "Ca": 0.05, "Na": 0.0}, "lowest_empty_state_shares": {"Si": 0.0, "O": 0.39, "Hf": 0.61, "Ca": 0.0, "Na": 0.0}, "threshold_shift_V": -0.729, "largest_force_left_eV_per_angstrom": 0.108, "dopants": {"Ca": {"effective_coordination_number": 3.95, "oxygen_bond_angstrom": 2.297, "share_of_its_oxygens_on_Si": 0.58, "share_of_its_oxygens_on_Hf": 0.53}, "Na": {"effective_coordination_number": 3.83, "oxygen_bond_angstrom": 2.3, "share_of_its_oxygens_on_Si": 0.11, "share_of_its_oxygens_on_Hf": 0.89}}, "Si_O_Si_bridges": 44, "oxygens_on_one_Si": 8, "O_O_bonds": 0}, "structure_from_the_learned_potentials": {"cell_angstrom": [10.5, 10.5, 29.0], "elements": "Si O O O O Si Si O O O Si O Si O O Si Si O Si Si O O O O O O O Si O O Si O O O O O O O Si O Si Si O O Si O Si O O O O Si O O O O Si O O O Si O O Si O O Si O O Si Si Si O Hf Hf O O O O O O O O Hf O Hf O O O O O Hf O Hf O Hf O O O O O Hf Hf O O Hf Hf O O O O O Hf Hf O O O O Hf Hf O O O O Hf Hf O O O O Hf Hf O O Hf Hf O Hf Hf O O O Hf O Ca Ca Ca O Na Ca O O Na O O Ca O Ca O", "tags": "000001011011011100101010101100101100001101100101011011011110000110100100221222121111112221212121122121112212111222111122122112111222222112212211111111111111111", "positions_angstrom": [[2.89, 8.423, 6.025], [7.888, 6.806, 6.374], [8.286, 2.009, 7.352], [9.665, 8.575, 5.877], [4.387, 8.602, 5.45], [9.334, 1.8, 12.665], [6.776, 9.222, 8.907], [4.165, 3.36, 10.03], [2.976, 5.118, 15.032], [8.072, 8.752, 8.043], [0.738, 8.486, 10.986], [10.293, 7.352, 10.329], [1.938, 3.24, 7.092], [7.402, 10.45, 9.801], [0.054, 5.054, 13.634], [9.178, 6.168, 10.099], [1.843, 8.073, 8.566], [3.144, 2.26, 6.613], [7.749, 7.263, 12.35], [1.388, 6.0, 6.567], [6.246, 2.055, 10.755], [4.971, 0.527, 5.86], [2.634, 9.951, 13.887], [1.742, 9.541, 5.668], [9.555, 4.964, 11.134], [8.966, 5.626, 8.562], [7.872, 6.86, 10.752], [9.262, 4.781, 12.746], [0.643, 9.047, 8.025], [0.4, 2.81, 6.788], [0.466, 1.062, 10.3], [2.182, 4.626, 6.33], [3.839, 8.638, 11.826], [8.707, 3.268, 13.087], [7.006, 9.18, 5.615], [5.868, 2.868, 6.304], [1.496, 6.551, 8.099], [10.315, 5.756, 6.27], [2.786, 8.633, 13.067], [5.88, 8.404, 10.017], [8.16, 8.385, 6.449], [6.898, 0.648, 11.176], [7.952, 0.944, 12.381], [10.125, 0.452, 6.398], [8.85, 5.644, 6.938], [2.032, 1.542, 10.394], [0.329, 9.528, 6.487], [2.094, 8.308, 10.096], [4.987, 1.571, 8.364], [10.109, 2.029, 11.267], [3.286, 7.296, 13.853], [9.874, 1.693, 7.369], [0.29, 10.032, 10.853], [8.642, 8.433, 12.911], [2.157, 7.042, 5.59], [8.012, 5.806, 13.142], [5.411, 8.667, 11.554], [2.059, 3.941, 11.419], [1.315, 8.084, 12.457], [5.635, 9.435, 7.78], [4.702, 1.822, 6.771], [6.578, 3.609, 8.666], [3.113, 8.473, 7.642], [3.367, 6.663, 15.37], [10.257, 1.015, 13.676], [1.97, 3.516, 8.677], [2.548, 3.139, 10.158], [10.328, 1.296, 8.854], [8.047, 4.34, 6.474], [5.493, 2.672, 9.461], [7.188, 3.207, 7.196], [5.518, 9.542, 6.167], [3.482, 2.05, 21.722], [10.481, 0.58, 23.115], [1.71, 7.148, 18.204], [6.977, 2.05, 21.727], [5.227, 4.538, 23.492], [5.232, 6.979, 23.543], [5.212, 8.601, 19.874], [5.233, 9.787, 23.488], [9.802, 0.501, 17.999], [8.161, 1.281, 15.627], [8.62, 8.952, 19.818], [5.435, 2.288, 18.14], [1.96, 2.59, 15.449], [0.028, 4.53, 19.238], [10.478, 4.578, 21.535], [10.476, 7.301, 21.73], [10.487, 9.829, 21.531], [7.228, 1.165, 18.603], [1.734, 9.784, 23.486], [5.13, 7.612, 17.918], [3.479, 4.579, 21.537], [3.287, 4.548, 19.433], [10.48, 2.053, 21.729], [7.249, 4.66, 19.393], [1.799, 8.55, 19.882], [3.48, 7.299, 21.733], [8.728, 4.538, 23.491], [8.927, 5.897, 19.25], [6.984, 7.297, 21.724], [3.365, 9.983, 19.458], [8.516, 7.492, 17.992], [0.567, 5.654, 17.581], [1.734, 1.726, 23.539], [3.482, 0.58, 23.114], [3.908, 3.23, 15.469], [8.726, 6.982, 23.55], [6.859, 8.843, 17.795], [4.175, 2.243, 13.816], [8.777, 3.4, 19.913], [3.486, 9.824, 21.532], [6.98, 5.831, 23.119], [8.728, 3.168, 22.017], [5.29, 3.708, 19.84], [5.758, 4.048, 15.189], [1.646, 5.807, 19.758], [1.698, 3.312, 19.831], [6.979, 0.582, 23.118], [8.729, 8.418, 22.015], [3.637, 9.027, 17.748], [1.727, 4.534, 23.491], [8.734, 9.79, 23.483], [3.731, 6.304, 18.492], [8.646, 1.974, 17.383], [1.729, 8.415, 22.015], [10.474, 8.297, 18.048], [4.935, 0.733, 19.379], [7.079, 3.505, 17.754], [5.228, 1.731, 23.545], [5.229, 3.17, 22.017], [5.233, 8.416, 22.016], [1.724, 6.976, 23.545], [6.98, 9.827, 21.534], [10.475, 5.83, 23.12], [6.794, 9.968, 19.453], [3.704, 3.439, 17.766], [1.73, 3.168, 22.015], [3.477, 5.829, 23.122], [8.481, 7.248, 16.115], [8.728, 1.73, 23.544], [6.981, 4.575, 21.536], [0.095, 9.843, 19.344], [1.757, 0.509, 19.144], [2.079, 1.593, 13.411], [9.07, 9.803, 14.655], [2.031, 5.569, 12.773], [4.982, 1.592, 16.373], [1.56, 2.065, 17.66], [6.841, 5.886, 15.322], [2.213, 7.319, 16.24], [5.85, 10.188, 11.934], [3.65, 10.306, 15.834], [4.864, 7.0, 15.949], [6.143, 7.583, 12.528], [6.442, 2.133, 14.334], [6.644, 6.279, 18.266], [0.665, 4.41, 15.749], [10.132, 3.314, 17.543]]}, "structure_after_r2SCAN": {"cell_angstrom": [10.5, 10.5, 29.0], "elements": "Si O O O O Si Si O O O Si O Si O O Si Si O Si Si O O O O O O O Si O O Si O O O O O O O Si O Si Si O O Si O Si O O O O Si O O O O Si O O O Si O O Si O O Si O O Si Si Si O Hf Hf O O O O O O O O Hf O Hf O O O O O Hf O Hf O Hf O O O O O Hf Hf O O Hf Hf O O O O O Hf Hf O O O O Hf Hf O O O O Hf Hf O O O O Hf Hf O O Hf Hf O Hf Hf O O O Hf O Ca Ca Ca O Na Ca O O Na O O Ca O Ca O", "tags": "000001011011011100101010101100101100001101100101011011011110000110100100221222121111112221212121122121112212111222111122122112111222222112212211111111111111111", "positions_angstrom": [[2.89, 8.423, 6.025], [7.888, 6.806, 6.374], [8.286, 2.009, 7.352], [9.665, 8.575, 5.877], [4.387, 8.602, 5.45], [9.326, 1.768, 12.671], [6.776, 9.222, 8.907], [4.158, 3.367, 10.016], [2.917, 5.102, 14.986], [8.072, 8.752, 8.043], [0.712, 8.474, 10.973], [10.282, 7.334, 10.316], [1.938, 3.24, 7.092], [7.388, 10.461, 9.787], [0.04, 5.055, 13.601], [9.166, 6.155, 10.098], [1.843, 8.073, 8.566], [3.144, 2.26, 6.613], [7.749, 7.247, 12.338], [1.388, 6.0, 6.567], [6.221, 2.052, 10.756], [4.971, 0.527, 5.86], [2.641, 9.949, 13.826], [1.742, 9.541, 5.668], [9.527, 4.935, 11.118], [8.966, 5.626, 8.562], [7.857, 6.843, 10.74], [9.244, 4.76, 12.73], [0.643, 9.047, 8.025], [0.4, 2.81, 6.788], [0.466, 1.051, 10.296], [2.182, 4.626, 6.33], [3.838, 8.602, 11.793], [8.714, 3.246, 13.09], [7.006, 9.18, 5.615], [5.868, 2.868, 6.304], [1.496, 6.551, 8.099], [10.315, 5.756, 6.27], [2.774, 8.618, 13.025], [5.891, 8.39, 10.008], [8.16, 8.385, 6.449], [6.881, 0.646, 11.166], [7.936, 0.946, 12.357], [10.125, 0.452, 6.398], [8.85, 5.644, 6.938], [2.037, 1.518, 10.366], [0.329, 9.528, 6.487], [2.077, 8.309, 10.093], [4.987, 1.571, 8.364], [10.13, 2.01, 11.288], [3.248, 7.278, 13.814], [9.874, 1.693, 7.369], [0.274, 10.022, 10.832], [8.657, 8.412, 12.88], [2.157, 7.042, 5.59], [7.997, 5.785, 13.121], [5.41, 8.653, 11.54], [2.045, 3.895, 11.423], [1.299, 8.074, 12.434], [5.635, 9.435, 7.78], [4.702, 1.822, 6.771], [6.578, 3.609, 8.666], [3.113, 8.473, 7.642], [3.287, 6.648, 15.329], [10.232, 0.956, 13.674], [1.97, 3.516, 8.677], [2.544, 3.116, 10.152], [10.328, 1.296, 8.854], [8.047, 4.34, 6.474], [5.488, 2.677, 9.459], [7.188, 3.207, 7.196], [5.518, 9.542, 6.167], [3.362, 2.011, 21.666], [10.361, 0.541, 23.059], [1.593, 7.105, 18.151], [6.857, 2.011, 21.67], [5.106, 4.498, 23.435], [5.112, 6.94, 23.486], [5.092, 8.558, 19.823], [5.113, 9.748, 23.432], [9.678, 0.455, 17.95], [8.079, 1.25, 15.58], [8.502, 8.908, 19.758], [5.344, 2.257, 18.11], [1.913, 2.566, 15.384], [-0.084, 4.484, 19.175], [10.358, 4.539, 21.478], [10.356, 7.262, 21.673], [10.366, 9.79, 21.474], [7.122, 1.138, 18.571], [1.614, 9.745, 23.43], [5.017, 7.575, 17.89], [3.358, 4.54, 21.48], [3.176, 4.505, 19.376], [10.359, 2.014, 21.672], [7.141, 4.632, 19.34], [1.687, 8.509, 19.823], [3.359, 7.26, 21.676], [8.607, 4.498, 23.434], [8.819, 5.853, 19.177], [6.863, 7.258, 21.667], [3.248, 9.938, 19.4], [8.402, 7.474, 17.951], [0.449, 5.62, 17.519], [1.613, 1.687, 23.482], [3.362, 0.541, 23.057], [3.857, 3.21, 15.42], [8.605, 6.943, 23.493], [6.733, 8.817, 17.751], [4.135, 2.215, 13.772], [8.663, 3.363, 19.852], [3.365, 9.785, 21.475], [6.86, 5.792, 23.062], [8.608, 3.128, 21.961], [5.179, 3.668, 19.786], [5.688, 4.056, 15.096], [1.527, 5.768, 19.702], [1.588, 3.274, 19.766], [6.858, 0.543, 23.061], [8.609, 8.378, 21.958], [3.538, 8.994, 17.686], [1.607, 4.495, 23.434], [8.613, 9.751, 23.426], [3.621, 6.264, 18.448], [8.54, 1.942, 17.339], [1.608, 8.376, 21.958], [10.367, 8.267, 17.996], [4.821, 0.686, 19.308], [6.981, 3.481, 17.7], [5.107, 1.692, 23.488], [5.108, 3.131, 21.96], [5.112, 8.376, 21.959], [1.603, 6.937, 23.488], [6.86, 9.788, 21.477], [10.354, 5.791, 23.064], [6.672, 9.937, 19.4], [3.605, 3.408, 17.701], [1.61, 3.129, 21.958], [3.356, 5.79, 23.066], [8.366, 7.293, 16.066], [8.607, 1.691, 23.488], [6.86, 4.536, 21.479], [-0.018, 9.804, 19.292], [1.643, 0.462, 19.089], [2.051, 1.578, 13.36], [9.037, 9.746, 14.684], [2.003, 5.56, 12.738], [4.945, 1.59, 16.32], [1.46, 2.011, 17.59], [6.742, 5.901, 15.278], [2.121, 7.292, 16.189], [5.834, 10.178, 11.915], [3.668, 10.277, 15.769], [4.778, 6.984, 15.914], [6.147, 7.581, 12.524], [6.386, 2.144, 14.267], [6.542, 6.248, 18.212], [0.614, 4.368, 15.708], [10.036, 3.27, 17.475]]}, "run_times": ["melt and quench of 2 cells with the learned potential PET-MAD, 64 runs (159 atoms): 2,047 to 5,089 s each on 4 vCPUs (AMD EPYC, Intel Xeon).", "r²SCAN relaxation, 128 runs (159 atoms): 94 to 1,174 s each on 16 vCPUs (AMD EPYC, Intel Xeon).", "HSE06 single point, 4 runs (159 atoms): 416 to 817 s each on 16 vCPUs (AMD EPYC, Intel Xeon)."]}